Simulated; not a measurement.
{"formula": "V2Ru3Pt", "space_group": "I4_1/amd", "property": "electric field gradients and quadrupole couplings", "method": {"name": "r²SCAN", "program": "dft", "known_error": "These runs use's own PAW data, which differ from the ground state's."}, "notes": ["The gradients are for atoms at rest. Vzz is the tensor's principal value of largest size. A coupling is the size of eQVzz/h, for the isotope's tabulated quadrupole moment Q (Stone, IAEA, INDC(NDS)-0833, 2021). A site's number counts its element's sites in the structure's order.", "Spin–orbit coupling is left out, which can move the gradients at and beside Pt. In our tests it moved some heavy elements' by next to nothing, and Bi's in Bi₂Se₃ by over half.", "We haven't compared a gradient at Pt with measurement, so the known error doesn't cover it."], "caution": "Some of these results are doubtful; see the notes after them.", "structure": {"origin_choice": 2, "cell": {"a": 3.744, "c": 23.49}, "sites": [["V", "8e", 0, 0.25, 0.0444], ["Ru", "4a", 0, 0.75, 0.125], ["Ru", "8e", 0, 0.25, 0.2078], ["Pt", "4b", 0, 0.25, 0.375]], "relaxed_in": "r²SCAN", "starting_structure": "a calculated one from the Alexandria database"}, "values": {"sites": {"V": {"Vzz_1e21_V_per_m2": -1.19, "asymmetry": 0.25, "isotope": "51V", "quadrupole_coupling_size_MHz": 1.5, "highest_NQR_line_MHz": 0.32}, "Ru1": {"Vzz_1e21_V_per_m2": 3.35, "asymmetry": 0.0, "isotope": "101Ru", "quadrupole_coupling_size_MHz": 37.3, "highest_NQR_line_MHz": 11.2}, "Ru2": {"Vzz_1e21_V_per_m2": -4.6, "asymmetry": 0.62, "isotope": "101Ru", "quadrupole_coupling_size_MHz": 51.2, "highest_NQR_line_MHz": 14.4}, "Pt": {"Vzz_1e21_V_per_m2": 3.67, "asymmetry": 0.0, "Vzz_axis": "along c"}}}, "ground_state": {"method": "r²SCAN", "program": "dft", "energy_above_hull_meV_per_atom": 124, "magnetic_order": "none"}, "notes_on_the_results": {"notes": ["By Löwdin's projections in the DFT code, Pt's d orbitals hold 8.79 electrons, and dxy + dx²−y² − (dxz + dyz)/2 − dz² is −0.03, with z along the axis of Vzz. These counts move charge from anions to cations, so they compare only between sites with like neighbours, and to about 0.03 electron. A positive imbalance makes Vzz more positive, but uneven p orbitals, which aren't counted, often outweigh it.", "The gradient at Pt is what is left of large parts that cancel.", "At V, Ru1 and Ru2, a coarser mesh of k-points may change the gradient by up to a quarter, or by 0.04 × 10²¹ V/m² where it is small."]}, "run_times": {"this_property": ["r²SCAN single point with electric field gradients (12 atoms, 1,152 k-points): 40 s on 4 vCPUs (Intel Xeon).", "r²SCAN single point with electric field gradients on a coarser k-mesh as a check (12 atoms, 675 k-points): 53 s on 4 vCPUs (Intel Xeon).", "r²SCAN single point (12 atoms, 675 k-points): 45 s on 4 vCPUs (Intel Xeon).", "Together these used 9.2 vCPU-minutes."]}}